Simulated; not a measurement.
{"formula": "Ca2Co2Rh3B4", "space_group": "Fmmm", "property": "Bader charges", "method": {"name": "r²SCAN, with Bader's analysis of the density", "program": "our DFT code", "known_error": "In our tests on over 100 crystals, our DFT code's and VASP's mean charges of an element differed by 0.01 e in the median, and by about 0.3 e at most, in perchlorates, where our DFT code's match a calculation with all the electrons."}, "notes": ["Sites are numbered by element in the order of the structure's list, and are given only where an element's atoms differ by 0.05 e or more.", "A Bader charge is not an oxidation state: in a salt it's usually smaller, and in an alloy it also counts how the atoms share the space.", "Our own script averages the atoms' charges, and gives any maximum of the density on a bond between two like atoms of a non-metal or metalloid to those atoms.", "Electrons between the atoms, as in an electride, count as an atom's unless the density has a maximum there.", "The remaining notes are on the crystal's structure and ground state.", "r²SCAN puts the magnetic metals Cr, Fe and Co too low in energy beside many of their compounds, so one that has been made can seem unstable, most of all where that element is among its competing phases."], "structure": {"cell": {"a": 5.273, "b": 9.733, "c": 10.807}, "sites": [["Ca", "8i", 0, 0, 0.3543], ["Co", "8f", 0.25, 0.25, 0.25], ["Rh", "4a", 0, 0, 0], ["Rh", "8e", 0.25, 0.25, 0], ["B", "16m", 0, 0.163, 0.1381]], "relaxed_in": "r²SCAN", "starting_structure": "a calculated one, made by putting other elements into a structure from the Materials Project or the Crystallography Open Database and relaxing it with the learned potential PET-OMat"}, "values": {"mean_charges_e": {"Ca": 1.4, "Co": -0.16, "Rh": -0.44, "B": -0.3}, "charges_of_unlike_sites_e": {"Rh1": -0.57, "Rh2": -0.37}, "mean_basin_volumes_Å3": {"Ca": 12.4, "Co": 12.4, "Rh": 16.9, "B": 9.6}}, "ground_state": {"method": "r²SCAN", "program": "our DFT code", "energy_above_hull_meV_per_atom": 33, "magnetic_order": "none"}, "run_times": {"this_property": ["Our DFT code, r²SCAN single point with Bader charges (11 atoms, 768 k-points): 16 s on 16 vCPUs (AMD EPYC)."]}}